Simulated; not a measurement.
{"formula": "Cs2CdSn", "space_group": "Cmcm", "property": "effective masses", "method": {"name": "r²SCAN without spin–orbit coupling or phonons, as the bare bands' conductivity masses, averaged over each edge's carriers at 300 K", "program": "The DFT code and BoltzTraP2 26.3.1", "known_error": "In our tests against HSE06 with spin–orbit coupling, r²SCAN's mean masses were 8% off for the electrons of 12 semiconductors and 13% off for the holes of nine, which were mostly too light."}, "notes": ["A carrier's mass is the harmonic mean over directions.", "The distance to the next band is the least at one k-point, among the states within 0.1 eV of the edge."], "caution": "The crystal's structure or ground state is in some doubt; see the notes after the results.", "values": {"electron_mass_mₑ": 0.56, "electron_masses_by_direction_mₑ": {"along a": 0.48, "along c": 0.54, "along b": 0.68}, "electron_density_of_states_mass_mₑ": 0.53, "effective_density_of_conduction_states_at_300_K_per_cm3": 9.8e+18, "conduction_bottom_at": "Γ", "distance_to_the_next_conduction_band_eV": 0.5, "hole_mass_mₑ": 1.4, "hole_masses_by_direction_mₑ": {"along a": 0.8, "along b": 2.0, "along c": 2.3}, "hole_density_of_states_mass_mₑ": 1.4, "effective_density_of_valence_states_at_300_K_per_cm3": 4e+19, "valence_top_at": "Γ", "distance_to_the_next_valence_band_eV": 0.44}, "structure": {"cell": {"a": 12.085, "b": 8.813, "c": 7.034}, "sites": [["Cs", "8g", 0.1674, 0.3516, 0.25], ["Cd", "4a", 0, 0, 0], ["Sn", "4c", 0, 0.757, 0.25]], "relaxed_in": "r²SCAN", "starting_structure": "a calculated one from the Open Quantum Materials Database"}, "ground_state": {"method": "r²SCAN", "program": "dft", "energy_above_hull_meV_per_atom": 0, "magnetic_order": "none"}, "notes_on_the_results": {"notes": ["The remaining notes are on the crystal's structure and ground state.", "In r²SCAN, a gap as narrow as this crystal's is often half the real one, or less."]}, "run_times": {"this_property": ["r²SCAN single point with band energies, 2 runs (8 atoms, 72 k-points): 18 s (bands at 9 k-points) and 21 s (bands at 32 k-points) on 4 vCPUs (Intel Xeon).", "r²SCAN single point with band energies, 4 runs (8 atoms, 72 k-points): from 15 s (bands at 200 k-points) to 16 s (bands at 320 k-points) on 16 vCPUs (AMD EPYC), summing to 63 s.", "BoltzTraP2, band interpolation and Boltzmann transport (8 atoms, 5 bands, 459 irreducible k-points): 14 s on 4 vCPUs (AMD EPYC).", "Together these used 20 vCPU-minutes."]}}